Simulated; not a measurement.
{"formula": "CuAg3Zn12", "space_group": "P4/mmm", "property": "relaxed structure and formation energy", "method": {"name": "r²SCAN", "program": "dft", "known_error": "On alloys and other crystals with few anions or none in our tests, it missed measured formation enthalpies by 0.05 eV per atom and volumes by 1.5% on average. Its competing phases and elements may have used any of our builds. Put on one zero, their energies agreed within 0.13 meV per atom in nine of ten, but about one magnetic run in fifty ended in another state."}, "notes": ["A learned potential took the relaxation's first steps, and DFT finished it. No distortion of lower symmetry was looked for, except any that an order of spins or orbitals brings, so the crystal may be unstable against one.", "The hull is built from a list of measured and predicted phases of these elements, in the same method. Most of those were relaxed by a learned potential and then loosely by DFT, which in a few left the potential's cell as it was.", "In our tests the cohesive energies of 22 transition metals missed by 0.4 eV per atom on average, and a compound carries its elements' errors in proportion.", "The states at the Fermi level are averaged over about 0.1 eV.", "A label such as Ag1 counts that element's sites, in the structure's order.", "The formation energy is relative to fcc Cu, fcc Ag and hcp Zn.", "Our list of phases has no other structure of this formula, so none was compared."], "values": {"formation_energy_eV_per_atom": -0.008, "energy_above_hull_meV_per_atom": 45, "cohesive_energy_eV_per_atom": 1.89, "band_gap_eV": 0.0, "states_at_fermi_level_per_eV_per_atom": 0.25, "unenhanced_sommerfeld_coefficient_mJ_per_K2_per_mol_of_atoms": 0.58, "density_g_per_cm3": 8.47, "volume_Å3_per_atom": 14.36, "magnetic_order": "none", "dimensions_of_bonding": 3, "is_polar": false, "nearest_neighbours_Å": {"Cu–Zn": 2.62, "Zn–Zn": 2.62, "Ag–Zn": 2.73}, "neighbours": {"Cu": "12 Zn (8 at 2.62 and 4 at 2.73 Å) [cuboctahedron]", "Ag1 and Ag2": "12 Zn at 2.73 to 2.76 Å [cuboctahedron]", "Zn1": "8 Zn at 2.62 Å and 4 Cu at 2.73 Å [cuboctahedron]", "Zn2 and Zn3": "4 Ag at 2.73 Å and 8 Zn at 2.75 to 2.78 Å [cuboctahedron]", "Zn4": "2 Cu at 2.62 Å, 8 Zn (2 at 2.62, 4 at 2.73 and 2 at 2.78 Å) and 2 Ag at 2.76 Å [cuboctahedron]", "Zn5": "8 Zn (4 at 2.73, 2 at 2.75 and 2 at 2.76 Å) and 4 Ag at 2.76 Å [cuboctahedron]"}, "shortest_distances_of_other_pairs_Å": {"Cu–Ag": 3.75, "Cu–Cu": 3.87, "Ag–Ag": 3.87}, "lowest_mixture_of_other_formulas": [{"formula": "AgZn5", "space_group": "P-62m", "share_of_atoms": 0.493, "formation_energy_eV_per_atom": -0.032, "structure_is_from": "OQMD"}, {"formula": "AgZn2", "space_group": "Fd-3m", "share_of_atoms": 0.316, "formation_energy_eV_per_atom": -0.048, "structure_is_by_analogy": true}, {"formula": "Cu17Zn35", "space_group": "P1", "share_of_atoms": 0.191, "formation_energy_eV_per_atom": -0.115, "structure_is_from": "the Materials Project"}], "energy_above_that_mixture_meV_per_atom": 45}, "structure": {"cell": {"a": 3.865, "c": 15.377}, "sites": [["Cu", "1a", 0, 0, 0], ["Ag", "1b", 0, 0, 0.5], ["Ag", "2g", 0, 0, 0.2438], ["Zn", "1c", 0.5, 0.5, 0], ["Zn", "1d", 0.5, 0.5, 0.5], ["Zn", "2h", 0.5, 0.5, 0.2451], ["Zn", "4i", 0, 0.5, 0.1152], ["Zn", "4i", 0, 0.5, 0.3722]], "relaxed_in": "r²SCAN", "before_relaxation": {"source": "a calculated one from the Alexandria database", "space_group": "P4/mmm", "cell": {"a": 3.865, "c": 16.308}, "sites": [["Cu", "1a", 0, 0, 0], ["Ag", "1b", 0, 0, 0.5], ["Ag", "2g", 0, 0, 0.2438], ["Zn", "1c", 0.5, 0.5, 0], ["Zn", "1d", 0.5, 0.5, 0.5], ["Zn", "2h", 0.5, 0.5, 0.2471], ["Zn", "4i", 0, 0.5, 0.116], ["Zn", "4i", 0, 0.5, 0.3726]]}}, "notes_on_the_results": {"notes": ["No lower state came from starting with parallel spins."]}, "run_times": {"relaxation_and_ground_state": ["The learned potential PET-MAD, first guess at the structure, which DFT may not use (16 atoms): 15 s on 4 vCPUs (Intel Xeon).", "r²SCAN single point, 2 runs (16 atoms): 10 s (243 k-points, light settings) and 14 s (36 k-points, spin-polarised) on 4 vCPUs (Intel Xeon).", "r²SCAN single point, 3 runs (16 atoms): from 7 s (243 k-points, spin-polarised, light settings) to 19 s (864 k-points) on 16 vCPUs (Intel Xeon), summing to 42 s.", "r²SCAN relaxation, 2 runs (16 atoms): 25 s (196 k-points, 13 steps) and 46 s (864 k-points, 7 steps) on 16 vCPUs (Intel Xeon).", "r²SCAN single point with band energies (16 atoms, 196 k-points, bands at 111 k-points): 24 s on 16 vCPUs (Intel Xeon).", "Together these used 39 vCPU-minutes."]}}